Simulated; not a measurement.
{"formula": "CuSn2", "space_group": "I4/mcm", "property": "relaxed structure and formation energy", "method": {"name": "r²SCAN", "program": "dft", "known_error": "On alloys and other crystals with few anions or none in our tests, it missed measured formation enthalpies by 0.05 eV per atom and volumes by 1.5% on average. Its competing phases and elements may have used any of our builds. Put on one zero, their energies agreed within 0.13 meV per atom in nine of ten, but about one magnetic run in fifty ended in another state."}, "notes": ["A learned potential took the relaxation's first steps, and DFT finished it. No distortion of lower symmetry was looked for, except any that an order of spins or orbitals brings, so the crystal may be unstable against one.", "The values with spin–orbit coupling rest on a further run, with no atom moved. All the others leave it out.", "The hull is built from a list of measured and predicted phases of these elements, in the same method. Most of those were relaxed by a learned potential and then loosely by DFT, which in a few left the potential's cell as it was.", "In our tests the cohesive energies of 22 transition metals missed by 0.4 eV per atom on average, and a compound carries its elements' errors in proportion.", "The states at the Fermi level are averaged over about 0.1 eV.", "The formation energy is relative to fcc Cu and grey Sn.", "r²SCAN puts grey tin, the reference for Sn, about 0.1 eV per atom too far below white tin, the metal (against the real difference in Mehl et al., arXiv:2010.07168). So a metal's formation energy can be about 0.1 eV too high for each Sn atom, as our fit to measured intermetallics also finds, with a wide scatter. That changes its energy above the hull only where elemental Sn is a competing phase."], "caution": "Some of these results are doubtful; see the notes after them.", "values": {"formation_energy_eV_per_atom": 0.156, "energy_above_hull_meV_per_atom": 156, "cohesive_energy_eV_per_atom": 3.32, "band_gap_eV": 0.0, "states_at_fermi_level_per_eV_per_atom": 0.38, "unenhanced_sommerfeld_coefficient_mJ_per_K2_per_mol_of_atoms": 0.89, "density_g_per_cm3": 8.02, "volume_Å3_per_atom": 20.78, "magnetic_order": "none", "formation_energy_with_spin_orbit_eV_per_atom": 0.161, "band_gap_with_spin_orbit_eV": 0.0, "states_at_fermi_level_with_spin_orbit_per_eV_per_atom": 0.38, "dimensions_of_bonding": 3, "is_polar": false, "nearest_neighbours_Å": {"Cu–Cu": 2.72, "Cu–Sn": 2.87}, "neighbours": {"Cu": "2 Cu at 2.72 Å and 8 Sn at 2.87 Å", "Sn": "4 Cu at 2.87 Å and 11 Sn at 3.14 to 3.58 Å"}, "lowest_mixture_of_other_formulas": [{"formula": "Sn", "share_of_atoms": 0.667}, {"formula": "Cu", "share_of_atoms": 0.333}], "energy_above_that_mixture_meV_per_atom": 156}, "structure": {"cell": {"a": 6.774, "c": 5.434}, "sites": [["Cu", "4a", 0, 0, 0.25], ["Sn", "8h", 0.164, 0.664, 0]], "relaxed_in": "r²SCAN", "before_relaxation": {"source": "a calculated one from the Alexandria database", "space_group": "I4/mcm", "cell": {"a": 6.819, "c": 5.532}, "sites": [["Cu", "4a", 0, 0, 0.25], ["Sn", "8h", 0.1634, 0.6634, 0]]}}, "notes_on_the_results": {"notes": ["Another structure of this formula, one from Alexandria in space group R-3m, lies 63 meV per atom below the crystal. That structure has a formation energy of 0.093 eV per atom and 22.1 Å³ per atom, and is listed with 3 atoms in its primitive cell. On its own mesh of k-points, that structure's gap is zero in r²SCAN.", "No lower state came from starting with parallel spins."]}, "run_times": {"relaxation_and_ground_state": ["The learned potential PET-MAD, first guess at the structure, which DFT may not use (6 atoms): 10 s on 4 vCPUs (AMD EPYC).", "r²SCAN single point, 5 runs (6 atoms): from 7 s (256 k-points, light settings) to 12 s (9×9×9 k-mesh) on 4 vCPUs (Intel Xeon), summing to 50 s.", "r²SCAN relaxation (6 atoms, 7×7×7 k-mesh, 6 steps): 17 s on 4 vCPUs (Intel Xeon).", "r²SCAN relaxation (6 atoms, 9×9×9 k-mesh, 8 steps): 20 s on 16 vCPUs (Intel Xeon).", "r²SCAN single point with band energies (6 atoms, 7×7×7 k-mesh, bands at 163 k-points): 20 s on 4 vCPUs (Intel Xeon).", "r²SCAN single point with density of states (6 atoms, 6×6×6 k-mesh, 12×12×12 k-mesh for the density of states): 19 s on 4 vCPUs (Intel Xeon).", "r²SCAN+SOC single point with density of states (6 atoms, 6×6×6 k-mesh, 12×12×12 k-mesh for the density of states): 17 s on 16 vCPUs (Intel Xeon).", "Together these used 18 vCPU-minutes."]}}